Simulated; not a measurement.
{"formula": "BaAu2", "space_group": "P6/mmm", "property": "dilute substitutional solute", "of": {"solute": "Al"}, "method": {"name": "r²SCAN supercell, relaxed in a fixed cell and corrected for its strain", "program": "dft", "known_error": "In pure non-magnetic metals, plain r²SCAN missed 22 measured heats of solution by 0.13 eV on average and up to 0.5, 32 changes of volume by 0.6 Å³ and up to 3.8, with transition metals' the worst, and 18 bindings with a vacancy by 0.07 eV and up to 0.2, and all three heats at saturation were 0.3 to 0.7 eV too high; no compound was checked."}, "notes": ["One atom of Al took the place of one of Au or Ba in a supercell of 48 atoms that repeats every 9.7 Å, and the atoms were relaxed in the fixed cell. Each of two unlike sites was calculated.", "The values leave out spin–orbit coupling."], "caution": "Some of these results are doubtful; see the notes after them.", "structure": {"cell": {"a": 4.841, "c": 4.196}, "sites": [["Ba", "1a", 0, 0, 0], ["Au", "2d", "1/3", "2/3", 0.5]], "relaxed_in": "r²SCAN", "starting_structure": "a measured one from the Crystallography Open Database"}, "values": {"replaces": "Au", "heat_of_solution_from_its_element_eV": -0.16, "chemical_potential_of_the_replaced_atom_for_that_heat_from_its_element_eV": -0.87, "heat_of_solution_at_saturation_eV": 0.36, "change_of_volume_Å3_per_solute_atom": -2.0}, "ground_state": {"method": "r²SCAN", "program": "dft", "energy_above_hull_meV_per_atom": 0, "magnetic_order": "none"}, "notes_on_the_results": {"notes": ["Its heat of solution on Au is −0.16 eV, counted from fcc Al (space group Fm-3m), so dissolving it gives off heat. That is for the growth of the host that favours the solute most, with a chemical potential, counted from the element at 0 K, of −0.87 eV for Au, in equilibrium with solid Ba₃Au₅ (structure by analogy). The heat would be 0.89 eV on Ba, in the growth that favours each. So those differences needn't be site preferences. The Al prefers the site of Au to that of Ba by 2.49 eV where the host is grown poorest in Au, and the site of Au to that of Ba by 0.33 eV where it is poorest in Ba. At saturation the heat on Au is 0.36 eV, with chemical potentials, counted from the elements at 0 K, of −0.49 eV for Al and −0.83 eV for Au, in equilibrium with solid BaAuAl from OQMD. That heat depends on how stable solid BaAuAl really is, for which only a predicted structure was used. The higher the heat at saturation, the less dissolves.", "With the Al on Au, relaxing moves the nearest atoms: 3 Au by 0.26 Å inwards. The Al stays on the site, and as nearest neighbours has 3 Au at 2.53 Å. By the cell's stress and the host's bulk modulus, each atom of Al would shrink the crystal by 2.0 Å³, or 7% of a mean atom's volume. This state has no moments, and no run started with one on the solute.", "On Ba the Al would change the volume by −15.7 Å³, ends 1.22 Å off the site, and has 6 Au at 2.63 to 2.73 Å.", "No site between the atoms was calculated. Each cell was relaxed again after the Al had been pushed 0.3 Å off its place, so that no symmetry could hold it. That lowered the cell's energy by 0.73 eV for the lone Al on Ba, and the results above are for that form. A lower form may still have been missed. Zero-point motion and the entropy of vibrations are left out."]}, "run_times": {"this_property": ["Choice of a supercell: 3 s on 16 vCPUs (Intel Xeon).", "r²SCAN single point, 3 runs (3 atoms, 2,304 k-points): 10 to 11 s each on 4 vCPUs, summing to 32 s.", "r²SCAN single point, 3 runs (48 atoms, 144 k-points): 59 s to 6.3 min each on 16 vCPUs (AMD EPYC), summing to 8.6 min.", "r²SCAN relaxation in a fixed cell, 7 runs (48 atoms, 18 k-points): from 26 s (4 steps) to 1.7 min (7 steps) on 16 vCPUs (AMD EPYC), summing to 6.6 min.", "Together these used 4.1 vCPU-hours.", "Its runs, timed or not, include those on the perfect crystal, but not any shared ones behind its elements' energies and its competing phases."]}}